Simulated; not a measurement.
{"formula": "Mn24Al5", "space_group": "I-43m", "property": "relaxed structure and formation energy", "method": {"name": "r²SCAN", "program": "dft", "known_error": "On magnetic metals in our tests, it missed measured formation enthalpies by 0.08 eV per atom and volumes by 2% on average. Its competing phases and elements may have used any of our builds. Put on one zero, their energies agreed within 0.13 meV per atom in nine of ten, but about one magnetic run in fifty ended in another state."}, "notes": ["A learned potential took the relaxation's first steps, and DFT finished it. No distortion of lower symmetry was looked for, except any that an order of spins or orbitals brings, so the crystal may be unstable against one.", "The hull is built from a list of measured and predicted phases of these elements, in the same method. Most of those were relaxed by a learned potential and then loosely by DFT, which in a few left the potential's cell as it was.", "In our tests the cohesive energies of 22 transition metals missed by 0.4 eV per atom on average, and a compound carries its elements' errors in proportion.", "The states at the Fermi level are averaged over about 0.1 eV.", "A label such as Mn1 counts that element's sites, in the structure's order.", "The formation energy is relative to antiferromagnetic δ-Mn (lower in r²SCAN than its usual form) and fcc Al.", "Our list of phases has no other structure of this formula, so none was compared.", "r²SCAN can give a metal moments that are too large, or that the real one lacks, and can choose the wrong order.", "r²SCAN's large moments on Mn made several metals' volumes over 5% too large in our tests."], "caution": "Some of these results are doubtful; see the notes after them.", "structure": {"cell": {"a": 9.223}, "sites": [["Mn", "24g", 0.0884, 0.0884, 0.2787], ["Mn", "24g", 0.1435, 0.1435, 0.5321], ["Al", "2a", 0, 0, 0], ["Al", "8c", 0.3172, 0.3172, 0.3172]], "relaxed_in": "r²SCAN", "before_relaxation": {"source": "a calculated one from the Alexandria database", "space_group": "I-43m", "cell": {"a": 8.713}, "sites": [["Mn", "24g", 0.0894, 0.0894, 0.2829], ["Mn", "24g", 0.1438, 0.1438, 0.5288], ["Al", "2a", 0, 0, 0], ["Al", "8c", 0.3154, 0.3154, 0.3154]]}}, "values": {"formation_energy_eV_per_atom": -0.054, "energy_above_hull_meV_per_atom": 74, "cohesive_energy_eV_per_atom": 3.35, "band_gap_eV": 0.0, "states_at_fermi_level_per_eV_per_atom": 0.56, "unenhanced_sommerfeld_coefficient_mJ_per_K2_per_mol_of_atoms": 1.32, "density_g_per_cm3": 6.15, "volume_Å3_per_atom": 13.53, "magnetic_order": "antiferromagnetic", "kind_of_order_is_decided_in_this_method": true, "net_moment_μB_per_formula_unit": 0.0, "dimensions_of_bonding": 3, "is_polar": false, "nearest_neighbours_Å": {"Mn–Mn": 2.31, "Mn–Al": 2.68}, "neighbours": {"Mn1": "8 Mn at 2.31 to 2.81 Å and 4 Al (2 at 2.79, 1 at 2.82 and 1 at 3.00 Å) [distorted icosahedron]", "Mn2": "11 Mn at 2.45 to 2.81 Å and 2 Al at 2.68 and 3.01 Å", "Al1": "12 Mn at 2.82 Å and 4 Al at 2.92 Å", "Al2": "15 Mn at 2.68 to 3.01 Å and 1 Al at 2.92 Å"}, "lowest_mixture_of_other_formulas": [{"formula": "Mn3Al", "space_group": "I4/mmm", "share_of_atoms": 0.69, "formation_energy_eV_per_atom": -0.186, "structure_is_from": "our own calculations"}, {"formula": "Mn", "share_of_atoms": 0.31}], "energy_above_that_mixture_meV_per_atom": 74}, "notes_on_the_results": {"notes": ["The relaxed crystal is itself among the listed phases, one from Alexandria.", "A non-collinear magnetic order, of which none was calculated, is likely to be lower.", "In its magnetic order, a distortion strains the crystal by up to 1.0% and shifts atoms by up to 0.08 Å, which is averaged out in the structure that is given."]}, "run_times": {"relaxation_and_ground_state": ["The learned potential PET-OMat, first guess at the structure, which DFT may not use (29 atoms): 7 s on 4 vCPUs (Intel Xeon).", "r²SCAN single point, 4 runs (29 atoms, spin-polarised): from 2.0 min (3×3×3 k-mesh) to 41 min (5×5×5 k-mesh, light settings) on 4 vCPUs, summing to 60 min.", "r²SCAN single point, 7 runs (spin-polarised, light settings): from 7.0 min (29 atoms, 5×5×5 k-mesh) to 12 min (58 atoms, 54 k-points) on 16 vCPUs, summing to 65 min.", "r²SCAN single point, 18 runs (29 atoms, 5×5×5 k-mesh, spin-polarised, light settings): 1.8 to 9.7 min each on one H100 GPU, summing to 99 min.", "r²SCAN single point, 11 runs (29 atoms, 5×5×5 k-mesh, spin-polarised, light settings): 5.8 to 12 min each on 32 vCPUs (AMD EPYC), summing to 1.7 h.", "r²SCAN relaxation (29 atoms, 5×5×5 k-mesh, spin-polarised, 9 steps): 4.1 min on 4 vCPUs (Intel Xeon Platinum 8488C).", "r²SCAN relaxation, 8 runs (spin-polarised): from 1.9 min (29 atoms, 5×5×5 k-mesh, 8 steps) to 9.3 min (29 atoms, 5×5×5 k-mesh, 7 steps) on 16 vCPUs, summing to 44 min.", "r²SCAN single point, 25 runs (spin-polarised): from 26 s to 11 min (both of those: 29 atoms, 5×5×5 k-mesh, light settings) on 4 vCPUs, summing to 63 min.", "r²SCAN single point, 29 runs (spin-polarised): from 15 s (29 atoms, 5×5×5 k-mesh, light settings) to 3.8 min (58 atoms, 108 k-points, light settings) on 16 vCPUs, summing to 41 min.", "r²SCAN single point, 9 runs (spin-polarised, light settings): from 4 s to 9 s (both of those: 29 atoms, 5×5×5 k-mesh) on one H100 GPU, summing to 56 s.", "r²SCAN single point, with its SCF unconverged, 4 runs (spin-polarised, light settings): from 24 min to 56 min (both of those: 29 atoms, 5×5×5 k-mesh) on 4 vCPUs, summing to 2.3 h.", "r²SCAN single point, with its SCF unconverged, 21 runs (29 atoms, 5×5×5 k-mesh, spin-polarised, light settings): 5.7 to 32 min each on 16 vCPUs, summing to 4.3 h.", "r²SCAN single point with band energies (58 atoms, 128 k-points, bands at 102 k-points, spin-polarised): 14 s on one H100 GPU.", "Together these used 183 vCPU-hours and 1.7 h of an H100."]}}